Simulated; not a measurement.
{"formula": "RbLiB2Br8", "space_group": "R-3", "property": "spin–orbit splittings at the band edges", "method": {"name": "r²SCAN with spin–orbit coupling", "program": "dft", "known_error": "In our tests on 11 semiconductors with no atom heavier than tellurium, r²SCAN's split-off energies were typically 5% under the measured ones (in Carrier and Wei, arXiv:cond-mat/0403409), while its gaps are usually too narrow, and its spin splittings have had only one test against measurement (Sakano et al., arXiv:1205.3005)."}, "notes": ["The bands, and so the gap, were made self-consistent with spin–orbit coupling, with no atom moved.", "The crystal has an inversion, which with time reversal keeps every level twofold, so no band's spins are split.", "Coordinates of k are in the reciprocal axes of the conventional cell.", "The remaining notes are on the crystal's structure and ground state.", "The gap of a halide in r²SCAN+rVV10 is typically 25 to 35% too narrow, by our tests."], "values": {"r²SCAN_gap_without_the_coupling_eV": 5.16, "r²SCAN_gap_with_the_coupling_eV": 5.06, "valence_top_at": "near k = (0, 0, 0.5)", "conduction_bottom_at": "near k = (0.62, −0.31, 1.25)", "valence_spin_splitting_meV": 0, "valence_spin_splitting_coefficient_α_eV_Å": 0, "conduction_spin_splitting_meV": 0, "conduction_spin_splitting_coefficient_α_eV_Å": 0}, "structure": {"cell": {"a": 6.324, "c": 27.557}, "sites": [["Rb", "3a", 0, 0, 0], ["Li", "3b", 0, 0, 0.5], ["B", "6c", 0, 0, 0.2499], ["Br", "6c", 0, 0, 0.323], ["Br", "18f", 0.0057, 0.3073, 0.7736]], "relaxed_in": "r²SCAN+rVV10", "starting_structure": "a calculated one from the Alexandria database"}, "ground_state": {"method": "r²SCAN+rVV10", "program": "dft", "energy_above_hull_meV_per_atom": 10, "magnetic_order": "none"}, "notes_on_the_results": {"notes": ["Without the coupling, neither edge is a threefold level that lies clear of the other bands, so no split-off energy is given."]}, "run_times": {"this_property": ["r²SCAN single point, 2 runs (12 atoms): 8 s (32 k-points) and 20 s (196 k-points) on 4 vCPUs (Intel Xeon).", "r²SCAN single point with band energies, 3 runs (12 atoms, 32 k-points): from 15 s (bands at 30 k-points) to 22 s (bands at 52 k-points) on 4 vCPUs (Intel Xeon), summing to 55 s.", "r²SCAN+SOC single point with band energies (12 atoms, 32 k-points, with a search for the band edges over many further k-points): 10 s on 16 vCPUs (Intel Xeon).", "Together these used 8.2 vCPU-minutes."]}}